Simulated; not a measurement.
{"formula": "InAlP2", "space_group": "P-4m2", "property": "a dopant's or impurity's charge states, levels and formation energy", "of": {"defect": "S on P's site"}, "series": ["Guests on P's site in InAlP2 (P-4m2)", "S on P's site in different crystals"], "results": {"r²SCAN": {"method": {"name": "r²SCAN supercell at one k-point, searched from several starting structures in PBEsol, corrected for its size, and set against HSE06's band edges, with the energies of the states that are stable or nearly so from a larger supercell of 96 atoms", "program": "VASP 6.6.1 for the supercells and the alignment of the band edges, and our DFT code for the host's permittivities, gap in HSE06 and competing phases, with our own scripts for the search, the relaxations and the size correction", "known_error": "As it's run here, 16 levels of single donors were 0.12 eV from measured ones on average, or 39% of their mean depth. It gave no value for 4 more, which may be the harder ones. The tests of the method as it's run here weren't blind: the calculation, and our rules for which values count, were refined after results on those cases had been seen, though nothing was fitted to them. With earlier builds and no larger supercell, a blind test missed our pass mark on 20 donors, whose depths were 0.15 eV from measured ones on average (75% of the mean depth). Formation energies were checked only for 8 interstitial 3d metals in Si, and were 0.43 eV (16%) from measured ones on average, and mostly too low.", "formation_energies": "They are VASP's, all lowered by 0.03 eV, which is our DFT code's difference from it on single points at a charge of +1, each with its own elements. That is because VASP's PAW files here are lighter."}, "values": {"host_band_gap_in_HSE06_eV": 2.27, "stable_charges": [1, -1], "further_charges_may_be_stable": true, "transition_levels": [{"charges": "+1/-1", "above_valence_band_eV": 2.16, "below_conduction_band_eV": 0.11}], "formation_energy_with_fermi_level_at_valence_band_top_eV": {"+1": -0.72, "-1": 3.59}, "formation_energy_with_fermi_level_in_mid_gap_eV": 0.41, "growth_for_these_energies": {"favours_the_defect": "most", "chemical_potentials_from_elements_at_0_K_eV": {"S": -1.44, "P": -0.55}, "in_equilibrium_with": ["the phases into which the crystal would decompose, in its place", "solid InP from the Materials Project", "solid AlP from the Materials Project", "solid InAlS₂ from OQMD"]}}, "bader_charges": {"method": "Bader's partition of r²SCAN's density in our DFT code, on VASP's structures and spins, in units of e. They are usually much smaller than formal charges.", "by_the_cell's_charge": {"+1": {"guest": -1.35, "atom_that_it_replaces": -1.59, "nearest_neighbours": [{"element": "In", "count": 2, "mean_charge": 1.03, "in_the_perfect_crystal": 0.97}, {"element": "Al", "count": 2, "mean_charge": 2.22, "in_the_perfect_crystal": 2.2}]}, "−1": {"guest": -1.52, "atom_that_it_replaces": -1.59, "nearest_neighbours": [{"element": "In", "count": 2, "mean_charge": 0.75, "in_the_perfect_crystal": 0.97}, {"element": "Al", "count": 2, "mean_charge": 2.25, "in_the_perfect_crystal": 2.2}]}}}, "second_code": {"method": "Our DFT code repeated the stable states in r²SCAN as single points on VASP's structures and spins, with its own PAW files and its own energies of the elements. It then searched each for a lower electronic state, with the spin free and the atoms held. The structures, the band edges, any change in a larger supercell and any hydrogen-like estimate are taken from the first calculation, so those aren't checked.", "levels_above_valence_band": {"(+1/−1)": {"VASP_eV": 2.16, "dft_eV": 2.16, "difference_as_percent_of_the_gap": 0.2}}, "formation_energy_from_the_elements_in_mid_gap": {"VASP_eV": -0.45, "dft_eV": -0.48, "difference_as_percent": -7.1}, "search_by_charge": {"+1": "It found no state more than 0.05 eV lower.", "−1": "It found no state more than 0.05 eV lower."}}}, "HSE06": {"method": {"name": "HSE06 supercell at one k-point, with the atoms relaxed from where r²SCAN left them after a search in PBEsol, and corrected for its size, with r²SCAN's changes of energy in a larger supercell of 96 atoms", "program": "Our DFT code, after the semilocal runs in VASP 6.6.1, with our own scripts for the search, the relaxations and the size correction", "known_error": "As it's run here, 19 levels of single donors were 0.10 eV from measured ones on average, or 32% of their mean depth. It gave no value for 1 more, which may be the harder ones. The tests of the method as it's run here weren't blind: the calculation, and our rules for which values count, were refined after results on those cases had been seen, though nothing was fitted to them. With an earlier build of VASP, no larger supercell and the atoms held, a blind test missed our pass mark on 20 donors, whose depths were 0.13 eV from measured ones on average (59% of the mean depth)."}, "values": {"host_band_gap_eV": 2.27, "stable_charges": [1, -1], "further_charges_may_be_stable": true, "transition_levels": [{"charges": "+1/-1", "above_valence_band_eV": 2.17, "below_conduction_band_eV": 0.09}]}}, "DD-RSH-CAM": {"method": {"name": "DD-RSH-CAM supercell at one k-point, with the atoms relaxed from where r²SCAN left them after a search in PBEsol, and corrected for its size, with r²SCAN's changes of energy in a larger supercell of 96 atoms", "program": "Our DFT code, after the semilocal runs in VASP 6.6.1, with our own scripts for the search, the relaxations and the size correction", "known_error": "As it's run here, 20 levels of single donors were 0.15 eV from measured ones on average, or 50% of their mean depth, and mostly too deep. The tests of the method as it's run here weren't blind: the calculation, and our rules for which values count, were refined after results on those cases had been seen, though nothing was fitted to them. With an earlier build of VASP, no larger supercell and the atoms held, a blind test missed our pass mark on 17 donors, whose depths were 0.19 eV from measured ones on average (79% of the mean depth)."}, "values": {"host_band_gap_eV": 2.38, "stable_charges": [1, -1], "further_charges_may_be_stable": true, "transition_levels": [{"charges": "+1/-1", "above_valence_band_eV": 2.23, "below_conduction_band_eV": 0.14}]}}}, "agreement": "The functionals r²SCAN, HSE06 and DD-RSH-CAM agree that this defect can turn positive (a donor level) or negative (an acceptor level), and that it is stable at a charge of +1 and −1. A level counts here however deep it is, and needn't dope the crystal. Further charges may be stable in each. The one level that can be compared is (+1/−1): r²SCAN, HSE06 and DD-RSH-CAM put it 95%, 96% and 94% of the way up their gaps, and differ by 2% of the gap. These results aren't independent: the hybrids start from r²SCAN's structures and spins, or from each other's, and try no other charge, and r²SCAN takes HSE06's band edges.", "formation_energy_from_the_elements_in_mid_gap": {"about": "The guest comes from its element at 0 K, and any atom that it replaces returns to its own, so no compound limits their chemical potentials. The Fermi level is in the middle of HSE06's gap, and each method has its own lowest charge there. The elements have r²SCAN's structures and magnetic orders in each method, but for weak moments and moves worth under 0.05 eV, and any change that r²SCAN found in a larger supercell is added in each. Unless it's noted otherwise, the r²SCAN and rev-vdW-DF2 values are VASP's, shifted by our DFT code's difference from it on single points in r²SCAN. The HSE06 value comes from the same code and supercells as its levels, with no dispersion forces. The rev-vdW-DF2 value comes from single points in VASP on r²SCAN's structures and spins, at each charge within 0.5 eV of the lowest in r²SCAN. HSE06's and rev-vdW-DF2's formation energies haven't been checked against measurements.", "r²SCAN": {"program": "VASP, shifted towards our DFT code", "charge": 1, "energy_eV": -0.48}, "HSE06": {"program": "our DFT code", "charge": 1, "energy_eV": -0.43, "by_charge_with_fermi_level_at_valence_band_top_eV": {"+1": -1.56, "−1": 2.78}}, "rev-vdW-DF2": {"program": "VASP, shifted towards our DFT code", "charge": 1, "energy_eV": -0.46}, "agreement": {"on_the_sign": "they agree", "spread_eV": 0.05, "spread_as_percent_of_the_mean_size": 11}}, "explaining_quantities": {"about": "These are for the first supercell, and the charges that came out stable, except those whose energy is only an estimate. Each functional relaxes from the last one's structure, and stops once it's predicted to gain under 8 meV more (16 in r²SCAN, after its first step), so distances may be a few hundredths of an Å off its own minimum, or still the last one's. One k-point can split bonds that should be equal, by as much as 6% for a soft centre in a narrow gap, and so a splitting of that size doesn't show a real distortion. A guest's move off its site may be false too. Orbitals are Kohn–Sham ones at the supercell's one k-point, which misses the band edges, and count from that functional's own valence-band top with no correction for the cell's charge, so they aren't transition levels. The nearest atoms needn't all be bonded.", "host_band_edges_on_r²SCAN's_structure_with_the_mean_potentials_aligned": {"r²SCAN": {"valence_band_top_eV": 0.0, "conduction_band_bottom_eV": 1.92}, "HSE06": {"valence_band_top_eV": -0.27, "conduction_band_bottom_eV": 2.0}}, "host_static_permittivity_in_r²SCAN_principal_values": [10.9, 10.9, 11.0], "r²SCAN": {"moments_and_shares": "within VASP's atomic spheres", "nearest_atoms_of_the_replaced_atom_Å": {"Al": [2.39, 2.39], "In": [2.54, 2.54]}, "by_charge": {"+1": {"no_atom_moved_in_this_functional": true, "nearest_atoms_Å": {"Al": [2.42, 2.43], "In": [2.65, 2.65]}, "guest_off_its_site_Å": 0.0, "largest_move_of_a_host_atom_Å": 0.12, "the_cell's_moment_μB": 0, "highest_filled_orbital": {"eV": -0.43, "percent_on_the_guest": 0}, "lowest_empty_orbital": {"eV": 2.05, "percent_on_the_guest": 5}}, "-1": {"nearest_atoms_Å": {"Al": [2.25, 2.25], "In": [2.84, 2.92]}, "guest_off_its_site_Å": 0.69, "largest_move_of_a_host_atom_Å": 0.57, "the_cell's_moment_μB": 0, "highest_filled_orbital": {"eV": 0.92, "percent_on_the_guest": 19}, "lowest_empty_orbital": {"eV": 2.14, "percent_on_the_guest": 4}}}}, "HSE06": {"moments_and_shares": "Hirshfeld's and Voronoi's, in our DFT code", "nearest_atoms_of_the_replaced_atom_Å": {"Al": [2.39, 2.39], "In": [2.54, 2.54]}, "by_charge": {"+1": {"nearest_atoms_Å": {"Al": [2.42, 2.43], "In": [2.66, 2.66]}, "guest_off_its_site_Å": 0.01, "largest_move_of_a_host_atom_Å": 0.12, "the_cell's_moment_μB": 0, "highest_filled_orbital": {"eV": -0.46, "percent_on_the_guest": 0}, "lowest_empty_orbital": {"eV": 2.45, "percent_on_the_guest": 3}}, "-1": {"nearest_atoms_Å": {"Al": [2.24, 2.25], "In": [2.85, 2.92]}, "guest_off_its_site_Å": 0.7, "largest_move_of_a_host_atom_Å": 0.6, "the_cell's_moment_μB": 0, "highest_filled_orbital": {"eV": 0.87, "percent_on_the_guest": 16}, "lowest_empty_orbital": {"eV": 2.51, "percent_on_the_guest": 2}}}}, "DD-RSH-CAM": {"moments_and_shares": "Hirshfeld's and Voronoi's, in our DFT code", "nearest_atoms_of_the_replaced_atom_Å": {"Al": [2.39, 2.39], "In": [2.54, 2.54]}, "by_charge": {"+1": {"no_atom_moved_in_this_functional": true, "nearest_atoms_Å": {"Al": [2.41, 2.43], "In": [2.65, 2.65]}, "guest_off_its_site_Å": 0.0, "largest_move_of_a_host_atom_Å": 0.12, "the_cell's_moment_μB": 0, "highest_filled_orbital": {"eV": -0.46, "percent_on_the_guest": 0}, "lowest_empty_orbital": {"eV": 2.57, "percent_on_the_guest": 3}}, "-1": {"nearest_atoms_Å": {"Al": [2.24, 2.24], "In": [2.84, 2.91]}, "guest_off_its_site_Å": 0.69, "largest_move_of_a_host_atom_Å": 0.59, "the_cell's_moment_μB": 0, "highest_filled_orbital": {"eV": 0.88, "percent_on_the_guest": 15}, "lowest_empty_orbital": {"eV": 2.64, "percent_on_the_guest": 2}}}}}, "structure": {"host": {"relaxed_in": "r²SCAN", "relaxed_by": "our DFT code", "cell": {"a": 4.016, "c": 5.694}, "sites": [["In", "1a", 0, 0, 0], ["Al", "1c", 0.5, 0.5, 0.5], ["P", "2g", 0, 0.5, 0.2724]], "starting_structure": "a calculated one, made by putting other elements into a structure from the Materials Project or the Crystallography Open Database and relaxing it with the learned potential PET-OMat"}, "defect_in_r²SCAN": {"supercell_vectors_Å": [[-4.016, -8.033, -5.694], [4.016, -8.033, 5.694], [-8.033, 4.016, 5.694]], "the_16_nearest_atoms_from_the_guest_by_charge_Å": {"+1": [["Al", -2.02, 0.0, 1.32], ["Al", 2.04, 0.0, 1.32], ["In", 0.0, 2.1, -1.61], ["In", 0.01, -2.1, -1.61], ["P", -1.98, 2.01, 2.59], ["P", -1.99, -2.0, 2.58], ["P", 1.99, -2.01, 2.58], ["P", 1.99, 2.01, 2.59], ["P", -4.0, 0.01, -0.01], ["P", 4.0, 0.0, -0.01], ["P", -0.01, -4.02, 0.02], ["P", 0.0, 4.02, 0.02], ["P", 2.03, 2.0, -3.09], ["P", -2.03, -1.99, -3.1], ["P", 2.04, -1.99, -3.1], ["P", -2.03, 2.0, -3.1]], "-1": [["Al", 2.06, -0.03, 0.9], ["Al", -2.07, -0.04, 0.87], ["In", -0.08, 1.43, -2.45], ["In", -0.09, -1.55, -2.47], ["P", 2.03, 2.03, 2.02], ["P", -2.08, 2.02, 2.04], ["P", 2.03, -2.1, 2.01], ["P", -2.07, -2.09, 2.03], ["P", -0.02, 3.67, -0.8], ["P", -0.05, -3.75, -0.77], ["P", 3.93, -0.02, -0.6], ["P", -3.94, -0.07, -0.67], ["In", -0.02, 1.99, 3.51], ["In", -0.01, -2.06, 3.5], ["Al", 1.95, 3.88, 0.53], ["Al", -1.97, 3.91, 0.59]]}}}, "notes": {"on all the methods": ["Charges from +1 to −1 were calculated, in a supercell of 48 atoms whose images lie 10.6 Å apart. There, at one mean-value k-point, away from Γ, VASP relaxed 28 defect structures with PBEsol, and then, with r²SCAN, the best at each charge that the defect held. A relaxation stops, often at its first step in the second functional, once it is predicted to gain under 4 meV more in the first or 8 meV in the second (16 after its first step), and that gain is counted. One that runs out of steps may have up to 50 meV left. The size correction (after Kumagai and Oba) uses a static permittivity of 10.9 to 11.0 by axis. Of the structures in PBEsol, 16 began from random distortions, at charges of +1 and −1, and nine of these came to no usable end. Where PBEsol left other forms near the best there, the lowest few were relaxed in r²SCAN too. Last, two in PBEsol began from the best structure of a nearby charge. That stage found no clearly lower state that is counted.", "Only the nearest neighbours are listed, so longer bonds may be left out.", "Every value leaves out spin–orbit coupling, which in r²SCAN narrows the host's gap by 0.05 eV (3%).", "The host was relaxed with its symmetry kept. On a coarser k-mesh that both codes took, VASP's gap with the supercell's PAW files differs from our DFT code's in HSE06 by +0.003 eV (+0.1%), and in DD-RSH-CAM by +0.011 eV (+0.5%).", "DD-RSH-CAM's share of exact exchange comes from the electronic permittivity in r²SCAN, and wasn't made self-consistent. Fitted to the screening in the random-phase approximation on r²SCAN's bands, its inverse range is 1.22 Å⁻¹.", "The search can still miss a lower structure. In 91 settled defects of a random sample, twelve further random starting structures at each charge that they held lowered the least energy at some Fermi level by over 0.1 eV in 11, in r²SCAN's first supercell. The median of those falls was 0.4 eV (17% of the gap), and the largest 1.9 eV. Counting unstable charges too, 27 of 424 states fell by over 0.1 eV. This record's values include no such further random structures.", "To scale any error here, 0.1 eV is 4.4% of this crystal's gap in HSE06. The tests and other runs of ours that the methods' notes cite mostly used earlier builds of the programs."], "on r²SCAN": ["Aligned by the mean electrostatic potential, HSE06's valence-band top lies 0.27 eV below r²SCAN's, and its conduction-band bottom 0.08 eV above r²SCAN's, whose gap is 1.92 eV with the supercell's settings. Unless it is said below, a deep level stays put while those edges move, so its depth changes by that edge's shift.", "With r²SCAN, VASP also relaxed the states that are stable or nearly so in a larger supercell, of 96 atoms whose images lie 13.9 Å apart, and corrected them likewise. That changed their energies by +0.02 eV at +1 and +0.11 eV at −1. The results include those changes, while the structures are the first cell's. Any other charge takes the change of the nearest one that was repeated. Counting from the valence-band top, the first cell alone gave (+1/−1) at 2.11 eV.", "The level (+1/−1) takes more than one electron at once, but there the charge 0 lies 0.06 eV higher by a hydrogen-like estimate, so near that a negative U isn't shown.", "At a charge of +1, it has 2 Al at 2.42 Å and 2 In at 2.65 Å, where P had 2 Al at 2.39 Å and 2 In at 2.54 Å. At a charge of −1, it has 2 Al at 2.25 Å and 2 In at 2.84 to 2.92 Å, where P had 2 Al at 2.39 Å and 2 In at 2.54 Å, and lies 0.7 Å off the site.", "These energies put the crystal 14 meV per atom above its competing phases of other formulas, which is within the functional's error, so it is taken as level with them, which narrows the chemical potentials' range or fixes them.", "With the Fermi level less than 0.72 eV above the valence-band top its energy is below zero, so it would form until it had pushed the Fermi level back.", "The level (+1/−1) lies so near the conduction-band bottom that the charge −1 may not be stable.", "The chemical potentials rest on energies at 0 K in r²SCAN, by our DFT code, of the elements, the host and any competing phases, each relaxed within its symmetry and searched for lower magnetic states in small cells. Those phases were picked from lists of known and predicted crystals by earlier calculations and learned potentials' estimates, so one may have been missed. Unmeasured cells that seem to be only the host with a little of the guest weren't counted.", "The formation energy depends only on the difference between the two chemical potentials, and other pairs may give the same.", "The potentials depend on a compound of which our lists have no measured structure. If it isn't really so stable, the defect would usually cost less."], "on HSE06": ["Our DFT code then relaxed the perfect cell and two of the defect's structures in HSE06, on the same lattice. The perfect cell's atoms hardly moved. The valence-band top and the gap of 2.27 eV are HSE06's by our DFT code for the crystal's own cell, whose atoms were relaxed likewise, but on a k-mesh and with its symmetry kept. That hardly changed the gap.", "At each structure's end our DFT code searched for a lower electronic state, with the net spin free. The atoms were held in that search, so it can miss a state that is lower only once they have moved. For the states that count it found none more than 0.03 eV lower.", "With r²SCAN, VASP also relaxed the states that are stable or nearly so in a larger supercell, of 96 atoms whose images lie 13.9 Å apart, and corrected them likewise. That changed their energies by +0.02 eV at +1 and +0.11 eV at −1. HSE06 wasn't run in that cell, and its energies at those charges are given the same changes. Any other charge takes the change of the nearest one that was repeated.", "As the Fermi level rises through the gap, the defect's charge goes from +1 to −1. (+1/−1) lies 2.17 eV above the valence-band top and 0.09 eV below the conduction-band bottom. It takes more than one electron at once, but there the charge 0 lies 0.05 eV higher by a hydrogen-like estimate, so near that a negative U isn't shown.", "Counting from the valence-band top, the study from r²SCAN's energies, in the same gap, has (+1/−1) at 2.16 eV.", "At a charge of +1, it has 2 Al at 2.43 Å and 2 In at 2.66 Å, where P had 2 Al at 2.39 Å and 2 In at 2.54 Å. At a charge of −1, it has 2 Al at 2.24 Å and 2 In at 2.85 to 2.92 Å, where P had 2 Al at 2.39 Å and 2 In at 2.54 Å, and lies 0.7 Å off the site.", "The defect's own relaxation in HSE06 gained 0.00 eV at +1 and 0.01 eV at −1.", "The level (+1/−1) lies so near the conduction-band bottom that the charge −1 may not be stable."], "on DD-RSH-CAM": ["Our DFT code then relaxed the perfect cell and two of the defect's structures in DD-RSH-CAM, on the same lattice. The perfect cell's atoms moved by up to 0.01 Å, which gained 0.00 eV, and the defect's structures were given the same moves beforehand. The valence-band top and the gap of 2.38 eV are DD-RSH-CAM's by our DFT code for the crystal's own cell, whose atoms were relaxed likewise, but on a k-mesh and with its symmetry kept. That hardly changed the gap. DD-RSH-CAM's share of exact exchange falls from 100% at short range to 12% at long range, which is the inverse of the crystal's electronic permittivity, and is half way between at 0.4 Å.", "At each structure's end our DFT code searched for a lower electronic state, with the net spin free. The atoms were held in that search, so it can miss a state that is lower only once they have moved. For the states that count it found none more than 0.03 eV lower.", "With r²SCAN, VASP also relaxed the states that are stable or nearly so in a larger supercell, of 96 atoms whose images lie 13.9 Å apart, and corrected them likewise. That changed their energies by +0.02 eV at +1 and +0.11 eV at −1. DD-RSH-CAM wasn't run in that cell, and its energies at those charges are given the same changes. Any other charge takes the change of the nearest one that was repeated.", "As the Fermi level rises through the gap, the defect's charge goes from +1 to −1. (+1/−1) lies 2.23 eV above the valence-band top and 0.14 eV below the conduction-band bottom. It takes more than one electron at once, but there the charge 0 lies 0.10 eV higher by a hydrogen-like estimate, so near that a negative U isn't shown.", "Counting from the valence-band top, the study from r²SCAN's energies, in HSE06's gap of 2.3 eV, has (+1/−1) at 2.16 eV. That puts (+1/−1) 0.11 eV below HSE06's conduction-band bottom.", "At a charge of +1, it has 2 Al at 2.42 Å and 2 In at 2.65 Å, where P had 2 Al at 2.39 Å and 2 In at 2.54 Å. At a charge of −1, it has 2 Al at 2.24 Å and 2 In at 2.84 to 2.91 Å, where P had 2 Al at 2.39 Å and 2 In at 2.54 Å, and lies 0.7 Å off the site.", "The defect's own relaxation in DD-RSH-CAM gained 0.00 eV at +1 and 0.01 eV at −1."]}, "run_times": ["HSE06 single point, with a search for lower states, in our DFT code (48 atoms): 66 s on 8 vCPUs (AMD EPYC).", "HSE06 relaxation, with a search for lower states, in our DFT code, 3 runs (48 atoms): 31 to 150 s each on 8 vCPUs (AMD EPYC, Intel Xeon).", "HSE06 band edges of the host in our DFT code (4 atoms): 3 s on 16 vCPUs (AMD EPYC).", "HSE06 relaxation of the host's own cell in our DFT code (4 atoms): 10 s on 8 vCPUs (Intel Xeon).", "HSE06 band edges of the host in our DFT code (4 atoms): 5 s on 8 vCPUs (AMD EPYC).", "DD-RSH-CAM single point, with a search for lower states, in our DFT code (48 atoms): 85 s on 8 vCPUs (AMD EPYC).", "DD-RSH-CAM relaxation, with a search for lower states, in our DFT code, 3 runs (48 atoms): 56 to 127 s each on 8 vCPUs (AMD EPYC).", "DD-RSH-CAM band edges of the host in our DFT code (4 atoms): 5 s on 16 vCPUs (AMD EPYC).", "DD-RSH-CAM relaxation of the host's own cell in our DFT code (4 atoms): 28 s on 8 vCPUs (Intel Xeon).", "DD-RSH-CAM band edges of the host in our DFT code (4 atoms): 12 s on 8 vCPUs (Intel Xeon).", "HSE06 single point of a reference in our DFT code, 2 runs (4 to 32 atoms): 9 to 44 s each on 8 vCPUs (AMD EPYC).", "r²SCAN single point, with a search for lower states, in our DFT code, 3 runs (48 atoms): 27 to 45 s each on 8 vCPUs (Intel Xeon).", "r²SCAN single point of a reference in our DFT code, 2 runs (4 to 32 atoms): 3 to 5 s each on 8 vCPUs (AMD EPYC)."]}